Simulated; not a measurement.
{"fragment": "CH3", "formula": "CH3", "face": "Al₃Sc(111)", "about": "Part of a network of reactions for the thermal atomic layer deposition of Al3Sc on itself. The slab was cut from the crystal at rev-vdW-DF2's lattice (a = 4.094 Å), and is 7.3 Å thick, with its lowest 50% of atoms held and Al and Sc outermost. In rev-vdW-DF2 it had the lowest surface energy of 9 endings of 5 low-index faces that aren't polar, each in its smallest cell, at chemical potentials midway between those of the film's equilibria with its two neighbouring solids. In rev-vdW-DF2's tests of this slab with Cl, CO and an adatom, a finer k-mesh than the energies' moved an energy of adsorption by up to 0.03 eV (2.3%), a wider cell (where the site was the same) by 0.04 eV (2.8%), and more held layers by 0.11 eV (7.6%), where the percentages are of those energies' mean size.", "method": "Plane-wave PAW DFT. rev-vdW-DF2 made the structures and vibrations, from starts that learned potentials proposed, and r²SCAN+rVV10, optB88-vdW and RPBE are single points on those structures. optB88-vdW is close kin to rev-vdW-DF2, so their agreement shows little, and RPBE has no dispersion, so it binds large fragments too weakly. A star marks what is adsorbed. Each fragment is alone in its cell on a clean face, where a film that grows is crowded and rough. Energies are electronic, with no zero-point energy unless they say so. The slab is Al48Sc16, with its lowest 32 atoms held, in a cell of 1.16 nm² by 22.5 Å, with a dipole correction. Its k-mesh is 2×2 shifted for structures and 3×3 shifted for energies, which are extrapolated from a Gaussian smearing of 0.2 eV. Each energy had a search for lower electronic states. rev-vdW-DF2's also tested for a magnet, and the other methods have spin only where it found one. Free molecules and solids were relaxed in rev-vdW-DF2 too, in cells and meshes of their own, and each method has one cutoff for them and the slab. Atoms count as bonded within 1.22 times the sum of their covalent radii plus 0.1 Å, and hollows of different stacking aren't told apart. Wavenumbers are with the slab held still, so by the reduced mass the stretch of a bond to one of its atoms is too low, by up to about half where that atom is much the lighter.", "search": "The learned potential PET-MAD relaxed 32 starts, which were made by docking it at random sites. It then tried 16 changes to the lowest. Another learned potential relaxed 96 more starts. DFT relaxed 2 of the proposed structures.", "known_errors": ["Against 9 binding energies of H, O and small molecules on Ru, Rh and Ir, derived from measurements, the mean absolute error was 0.33 eV (29% of the mean size) in rev-vdW-DF2, 0.49 (43%) in r²SCAN+rVV10, 0.33 (29%) in optB88-vdW and 0.29 (25%) in RPBE. In rev-vdW-DF2, all of them were too strong. RPBE's error is mostly that of NH₃ and two alkanes, which it binds too weakly or not at all. In rev-vdW-DF2, 7 differences between them of over 0.2 eV (0.61 on average) were 25% off, and 100% had the right sign. So rev-vdW-DF2 missed our pass mark (0.2 eV and 25%, with differences under 50% off and 85% right in sign). Trends between faces are barely tested. No measured case had a halogen, a precursor or a large ligand, or was on Mo or a compound.", "A random 75 early fragments were searched again, about three times as hard and from another seed. In rev-vdW-DF2 that found a state over 0.1 eV lower (3% of a mean formation energy) in 6 of them, by at most 0.8 eV. The larger ones among them had had about 50 to 65 starts on PET-MAD, where later ones have 112."], "adsorption_energy_eV": {"reaction": "CH3(g) → CH3*", "unpaired_electrons_in_the_gas": 1, "rev-vdW-DF2": -2.17, "r²SCAN+rVV10": -2.07, "optB88-vdW": -2.15, "RPBE": -1.66, "range": "0.51 eV, 25% of their mean size (0.10 eV without RPBE)", "signs": "agree"}, "formation_energy_eV": {"reaction": "CH4(g) → CH3* + 0.5 H2(g)", "rev-vdW-DF2": 0.29, "r²SCAN+rVV10": 0.28, "optB88-vdW": 0.27, "RPBE": 0.72, "range": "0.45 eV, 115% of their mean size (0.02 eV without RPBE)", "signs": "agree"}, "desorption": {"about": "Whole, by detailed balance with an ideal gas, assuming that every collision sticks with no barrier, on 15 sites a nm². It may react sooner. The adsorbate's atoms vibrate harmonically on a rigid slab, with imaginary modes and those under 50 cm⁻¹ raised to that, which understates the entropy of what is loosely bound.", "°C": [200, 300, 400], "rev-vdW-DF2_zero_point_change_on_adsorbing_eV": 0.13, "free_energy_of_adsorption_at_10_Pa_eV": {"rev-vdW-DF2": [-0.94, -0.7, -0.46], "r²SCAN+rVV10": [-0.83, -0.6, -0.36], "optB88-vdW": [-0.91, -0.67, -0.44], "RPBE": [-0.42, -0.18, 0.05]}, "log10_rate_constant_per_s": {"rev-vdW-DF2": [-5.7, -1.9, 0.8], "r²SCAN+rVV10": [-4.6, -1.0, 1.6], "optB88-vdW": [-5.4, -1.6, 1.0], "RPBE": [-0.2, 2.7, 4.6], "range": [5.5, 4.6, 3.8], "range_without_RPBE": [1.1, 0.9, 0.8]}}, "in_rev-vdW-DF2": {"bonded": "C to 1 Al and 1 Sc; H to 1 Sc", "bonds_to_the_slab_Å": {"C1–Al(s)": [2.11], "C1–Sc(s)": [2.56], "H3–Sc(s)": [2.22]}, "own_bonds_Å": {"C1–H2": 1.1, "C1–H3": 1.12, "C1–H4": 1.1}, "bader_charge_e": -0.76, "bader_charges_e": {"C1": -0.73, "H2": 0.02, "H3": -0.06, "H4": 0.01}, "work_function_eV": {"clean": 4.43, "with_it": 4.28}, "d_band_centre_of_the_bonded_atoms_when_clean_eV": 1.95, "largest_move_of_a_slab_atom_Å": 0.21, "wavenumbers_cm-1": "135 172 209 386 621 683 1235 1318 1419 2783 2927 2977", "structure_Å": "C1 0.00 0.00 1.81; H2 -0.50 0.79 2.39; H3 -0.61 -0.91 2.02; H4 0.97 -0.20 2.29; Sc(s) -0.95 -1.39 -0.12; Al(s) 0.46 1.10 0.06"}, "run_times": ["a search for a fragment's poses with the learned potential PET-MAD (68 atoms): 112 s on 16 vCPUs (AMD EPYC).", "relaxations with a learned potential, and not DFT (68 atoms): 10 s on one shared H100.", "rev-vdW-DF2 relaxation of a slab, 3 runs (64 to 68 atoms): 17 to 79 s each on 16 vCPUs (AMD EPYC, Intel Xeon).", "rev-vdW-DF2 single point on a slab, with a search for lower electronic states, 3 runs (64 to 68 atoms): 12 to 171 s each on 16 vCPUs (AMD EPYC).", "r²SCAN+rVV10 single point on a slab, with a search for lower electronic states, 2 runs (64 to 68 atoms): 69 to 104 s each on 16 vCPUs (AMD EPYC).", "optB88-vdW single point on a slab, with a search for lower electronic states, 2 runs (64 to 68 atoms): 29 to 40 s each on 16 vCPUs (AMD EPYC).", "RPBE single point on a slab, with a search for lower electronic states, 2 runs (64 to 68 atoms): 25 to 34 s each on 16 vCPUs (AMD EPYC).", "rev-vdW-DF2 force constants of an adsorbate by finite differences in the DFT code (68 atoms): 351 s on 16 vCPUs (AMD EPYC)."]}